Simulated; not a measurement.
{"formula": "Rb2LaPaSe4", "space_group": "P2/m", "property": "Bader charges", "method": {"name": "r²SCAN+rVV10, with Bader's analysis of the density", "program": "our DFT code", "known_error": "In our tests on over 100 crystals, our DFT code's and VASP's mean charges of an element differed by 0.01 e in the median, and by about 0.3 e at most, in perchlorates, where our DFT code's match a calculation with all the electrons."}, "notes": ["A Bader charge is not an oxidation state: in a salt it's usually smaller, and in an alloy it also counts how the atoms share the space.", "Our own script averages the atoms' charges, and gives any maximum of the density on a bond between two like atoms of a non-metal or metalloid to those atoms.", "Electrons between the atoms, as in an electride, count as an atom's unless the density has a maximum there.", "The values leave out spin–orbit coupling.", "The remaining notes are on the crystal's structure and ground state.", "Few compounds of Pa have been made, so a missing competing phase is likelier than usual.", "A partly filled 5f shell has several states in r²SCAN, and a calculation can end in one that is up to 0.1 eV per atom above the lowest, with another gap and another ranking of the magnetic orders.", "r²SCAN puts the filled 5f levels of protactinium too high and the empty ones too low, which can close a gap.", "r²SCAN+rVV10 can give a metal moments that are too large, or that the real one lacks, and can choose the wrong order."], "caution": "The crystal's structure or ground state is in some doubt; see the notes after the results.", "structure": {"cell": {"a": 7.546, "b": 4.325, "c": 8.319, "beta": 107.45}, "sites": [["Rb", "1a", 0, 0, 0], ["Rb", "1e", 0.5, 0.5, 0], ["La", "1f", 0, 0.5, 0.5], ["Pa", "1g", 0.5, 0, 0.5], ["Se", "2m", 0.2443, 0, 0.7067], ["Se", "2n", 0.2729, 0.5, 0.2964]], "relaxed_in": "r²SCAN+rVV10", "starting_structure": "a calculated one from the Alexandria database"}, "values": {"mean_charges_e": {"Rb": 0.78, "La": 1.8, "Pa": 1.94, "Se": -1.33}, "mean_basin_volumes_Å3": {"Rb": 28.6, "La": 22.6, "Pa": 23.5, "Se": 38.9}}, "ground_state": {"method": "r²SCAN+rVV10", "program": "our DFT code", "energy_above_hull_meV_per_atom": 29, "magnetic_order": "antiferromagnetic", "kind_of_order_is_decided_in_this_method": false}, "notes_on_the_results": {"notes": ["The remaining notes are on the crystal's structure and ground state.", "The ground state's moments on protactinium are the spins alone, without the orbital moments that spin–orbit coupling brings. The real moments on protactinium, and their order, may be quite different, or they may vanish.", "The magnetic order is undecided, since the lowest states are too close to rank with confidence.", "Spin–orbit coupling takes the ground state's density of states at the Fermi level from 0.39 to 0.53 per eV per atom."]}, "run_times": {"this_property": ["Our DFT code, r²SCAN+rVV10 single point with Bader charges (16 atoms, 168 k-points, spin-polarised): 3.8 min on 16 vCPUs (Intel Xeon)."]}}